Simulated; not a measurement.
{"formula": "VNi9Al2", "space_group": "P4/mmm", "property": "relaxed structure and formation energy", "method": {"name": "r²SCAN", "program": "dft", "known_error": "On magnetic metals in our tests, it missed measured formation enthalpies by 0.08 eV per atom and volumes by 2% on average. Its competing phases and elements may have used any of our builds. Put on one zero, their energies agreed within 0.13 meV per atom in nine of ten, but about one magnetic run in fifty ended in another state."}, "notes": ["A learned potential took the relaxation's first steps, and DFT finished it. No distortion of lower symmetry was looked for, except any that an order of spins or orbitals brings, so the crystal may be unstable against one.", "The hull is built from a list of measured and predicted phases of these elements, in the same method. Most of those were relaxed by a learned potential and then loosely by DFT, which in a few left the potential's cell as it was.", "In our tests the cohesive energies of 22 transition metals missed by 0.4 eV per atom on average, and a compound carries its elements' errors in proportion.", "The states at the Fermi level are averaged over about 0.1 eV.", "A label such as Ni1 counts that element's sites, in the structure's order.", "The formation energy is relative to bcc V, ferromagnetic fcc Ni and fcc Al.", "Our list of phases has no other structure of this formula, so none was compared.", "The relaxed crystal is itself among the listed phases, one from the Materials Project."], "caution": "Some of these results are doubtful; see the notes after them.", "structure": {"cell": {"a": 3.526, "c": 10.514}, "sites": [["V", "1a", 0, 0, 0], ["Ni", "1c", 0.5, 0.5, 0], ["Ni", "2e", 0, 0.5, 0.5], ["Ni", "2h", 0.5, 0.5, 0.3324], ["Ni", "4i", 0, 0.5, 0.1631], ["Al", "2g", 0, 0, 0.3349]], "relaxed_in": "r²SCAN", "before_relaxation": {"source": "a calculated one from the Materials Project", "space_group": "P4/mmm", "cell": {"a": 3.524, "c": 10.517}, "sites": [["V", "1a", 0, 0, 0], ["Ni", "1c", 0.5, 0.5, 0], ["Ni", "2e", 0, 0.5, 0.5], ["Ni", "2h", 0.5, 0.5, 0.3328], ["Ni", "4i", 0, 0.5, 0.1635], ["Al", "2g", 0, 0, 0.3353]]}}, "values": {"formation_energy_eV_per_atom": -0.377, "energy_above_hull_meV_per_atom": 0, "cohesive_energy_eV_per_atom": 4.85, "band_gap_eV": 0.0, "states_at_fermi_level_per_eV_per_atom": 0.5, "unenhanced_sommerfeld_coefficient_mJ_per_K2_per_mol_of_atoms": 1.18, "density_g_per_cm3": 8.04, "volume_Å3_per_atom": 10.89, "magnetic_order": "ferrimagnetic", "kind_of_order_is_decided_in_this_method": false, "net_moment_μB_per_formula_unit": 0.79, "dimensions_of_bonding": 3, "is_polar": false, "nearest_neighbours_Å": {"Ni–Ni": 2.46, "V–Ni": 2.46, "Ni–Al": 2.47}, "neighbours": {"V": "12 Ni (8 at 2.46 and 4 at 2.49 Å) [cuboctahedron]", "Ni1": "8 Ni at 2.46 Å and 4 V at 2.49 Å [cuboctahedron]", "Ni2": "4 Al at 2.47 Å and 8 Ni at 2.49 Å [cuboctahedron]", "Ni3": "8 Ni (4 at 2.49 and 4 at 2.51 Å) and 4 Al at 2.49 Å [cuboctahedron]", "Ni4": "2 V at 2.46 Å, 8 Ni (2 at 2.46, 4 at 2.49 and 2 at 2.51 Å) and 2 Al at 2.52 Å [cuboctahedron]", "Al": "12 Ni (4 at 2.47, 4 at 2.49 and 4 at 2.52 Å) [cuboctahedron]"}, "shortest_distances_of_other_pairs_Å": {"Al–Al": 3.47, "V–Al": 3.52, "V–V": 3.53}, "lowest_mixture_of_other_formulas": [{"formula": "VNi12Al3", "space_group": "P4/mmm", "share_of_atoms": 0.667, "formation_energy_eV_per_atom": -0.389, "structure_is_from": "Alexandria"}, {"formula": "VNi6Al", "space_group": "P4/mmm", "share_of_atoms": 0.333, "formation_energy_eV_per_atom": -0.349, "structure_is_by_analogy": true}], "energy_above_that_mixture_meV_per_atom": -2}, "notes_on_the_results": {"notes": ["The magnetic order is undecided, since the lowest states are too close to rank with confidence. DFT often gives a metal weak moments that the real one lacks, so this one's may not be real."]}, "run_times": {"relaxation_and_ground_state": ["The learned potential PET-OMat, first guess at the structure, which DFT may not use (12 atoms): 8 s on 4 vCPUs (AMD EPYC).", "r²SCAN single point, 7 runs (12 atoms): from 11 s (256 k-points, light settings) to 72 s (256 k-points, spin-polarised, light settings) on 4 vCPUs (AMD EPYC), summing to 3.0 min.", "r²SCAN single point, 10 runs (spin-polarised): from 14 s (12 atoms, 726 k-points) to 45 s (24 atoms, 128 k-points, light settings) on 16 vCPUs (AMD EPYC), summing to 4.6 min.", "r²SCAN relaxation (12 atoms, 288 k-points, spin-polarised, 5 steps): 16 s on 16 vCPUs (AMD EPYC).", "r²SCAN single point with band energies (12 atoms, 784 k-points, bands at 164 k-points, spin-polarised): 22 s on 16 vCPUs (AMD EPYC).", "Together these used 96 vCPU-minutes."]}}